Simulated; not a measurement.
{"formula": "CuFeAlO4", "space_group": "C222_1", "property": "refractive index and optical absorption", "method": {"name": "r²SCAN+U by independent particles, moved to HSE06's gap, without excitons, local fields, phonons or spin–orbit coupling", "program": "dft", "known_error": "We have no test on magnets, and in our tests on 54 other crystals with direct gaps over 1.2 eV, it missed the refractive index measured below the gap by 3% on average."}, "notes": ["The onsets share the error of HSE06's gap. In our tests on 44 magnetic insulators of 3d metals, HSE06 missed the measured gap, mostly an edge of absorption, by 0.7 eV on average, and was usually too wide.", "Coordinates of k are in the reciprocal axes of the conventional cell.", "The remaining notes are on the crystal's structure and ground state.", "r²SCAN binds monovalent Cu in oxides too weakly against divalent Cu and the metal, by about 0.1 eV for each Cu atom in our test against measurement. So it makes Cu₂O unstable against CuO and Cu, though the real one is stable.", "r²SCAN+U can choose the wrong magnetic order, or give one to a crystal that really has none."], "caution": "Some of these results are doubtful; see the notes after them.", "values": {"refractive_index_at_long_wavelengths": 2.02, "electronic_permittivity": 4.07, "refractive_index_at_589_nm": 2.09, "refractive_index_at_589_nm_by_polarisation": {"along a": 2.17, "along b": 1.99, "along c": 2.1}, "birefringence_at_long_wavelengths": 0.152, "birefringence_at_589_nm": 0.18, "abbe_number": 17, "onset_of_direct_absorption_at_1_per_μm_eV": 3.32, "onset_above_band_gap_eV": 0.03, "onset_of_direct_absorption_at_10_per_μm_eV": 3.38, "direct_absorption_at_589_nm_per_μm": 0, "efficiency_of_an_ideal_solar_cell_0.5_μm_thick_by_direct_absorption_percent": 1.8}, "structure": {"cell": {"a": 8.036, "b": 8.637, "c": 8.12}, "sites": [["Cu", "8c", 0.1222, 0.1219, 0.1227], ["Fe", "8c", 0.131, 0.3691, 0.3735], ["Al", "4a", 0.754, 0, 0], ["Al", "4b", 0, 0.7352, 0.25], ["O", "8c", 0.12, 0.1285, 0.375], ["O", "8c", 0.1214, 0.3902, 0.1312], ["O", "8c", 0.126, 0.1457, 0.877], ["O", "8c", 0.1324, 0.3836, 0.6209]], "relaxed_in": "r²SCAN+U (U = 2.5 eV on Fe)", "starting_structure": "a calculated one from the Open Quantum Materials Database"}, "ground_state": {"method": "r²SCAN+U", "program": "dft", "energy_above_hull_meV_per_atom": 98, "magnetic_order": "antiferromagnetic"}, "notes_on_the_results": {"notes": ["Every transition is moved up by 2.07 eV, which makes the least direct gap 3.28 eV, as in HSE06. That is also its band gap.", "The transition across r²SCAN+U's least direct gap, at a point near k = (0.36, 0, 0), is forbidden or nearly so: its Kane energy 2|p|²/m is under 0.01 eV. No transition at that point up to 3.0 eV higher has a mean Kane energy of 1 eV. But absorption is strong just above that gap, so the transition across the least direct gap doesn't describe the edge.", "The polarisations' onsets lie close together: their spread, from where one reaches 1 per μm to where all do, is 0.06 eV.", "Up to 10 eV, the mean ε₂, smoothed by 0.1 eV, has 5 peaks, of which the lowest in energy and the most prominent are 1.9 at 3.5 eV, 2.3 at 4.6 eV, 3.3 at 6.0 eV and 3.1 at 8.2 eV.", "The shift exceeds the gap that it corrects, so the strength of the absorption near the edge is uncertain. Where that absorption is strong, the index is uncertain too, even at long wavelengths. In a magnet one shift for all transitions is crude, and those within an ion's own shell, which colour many such crystals, are missing.", "The remaining notes are on the crystal's structure and ground state.", "The crystal's relaxation began in space group P4_122 with 28 atoms in the primitive cell, and didn't keep that symmetry.", "The crystal has moments on Cu, which has no U, and in our tests on such compounds the gap in r²SCAN+U was typically a third of HSE06's."]}, "run_times": {"this_property": ["HSE06 single point with band energies (28 atoms, 32 k-points, bands at 2 k-points, spin-polarised): 2.4 min on 16 vCPUs (Intel Xeon).", "r²SCAN+U single point with independent-particle optics (28 atoms, 150 k-points, 75-point k-mesh for the optics, 213 bands, k·p interpolation between the k-points, spin-polarised): 3.1 min on 16 vCPUs (Intel Xeon).", "r²SCAN+U single point with independent-particle optics (28 atoms, 150 k-points, 1 k-point for the optics, 54 empty bands, spin-polarised): 85 s on 16 vCPUs (AMD EPYC).", "Together these used 1.9 vCPU-hours."]}}